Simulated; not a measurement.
{"series": "H₂ splitting across Si–Si in amorphous films", "what_changes": "the film", "about": "These values are gathered from the members' own records, and the series may have further members that aren't given here. A pair of members is compared in the methods that have both. The methods disagree on it if two put it in opposite orders, each by more than any stated margin, and it's otherwise too close to tell if one is within that margin. Signs are counted likewise. A percentage is null where the mean size is within the margin. Agreement between methods doesn't show that they're right.", "quantities": [{"quantity": "the lowest top over the free gas, in eV", "methods_and_checks": ["Plane-wave PAW DFT in VASP 6.6.1, at Γ, in periodic amorphous cells with no surface, which a learned potential quenched or annealed and DFT relaxed. The learned potential PET-MAD searched the bonds, and r²SCAN+rVV10 repeated a few. The other methods are single points at its structures. A molecule H–Y splits across a bond M–X, to give M–Y and X–H. It reacts, with no second one to help it, and energies have no zero-point term. A top is a path's highest saddle, and its barrier counts from the lowest minimum found before it, inside the film. A lowest value is among the few bonds that DFT repeated, and a typical one is a mean over about three near the potential's median. Energies over the free gas include the strain of making room in a cell of fixed volume, which a surface would spare, and which can outweigh the bonds' own energies in a dense film or for a large molecule. At a metal, Y usually ends among several cations, of which M is only one and needn't be the nearest, so a film's different bonds can give much the same products. In a silicate X may have no second Si, so that the reaction there cuts no bridge between two Si. These reactions missed our thin check against measurements: the lowest energies of reaction were about 1.1 eV (530%) too low, the measured ones lay between our lowest and typical ones, and one of three orders was wrong. In small molecules all four functionals put such tops about 0.2 eV (15%) under CCSD(T)'s, so their agreement doesn't bound the error. A typical value is also unsure by about 0.2 eV (11 to 27%), from the choice of bonds. In films with a metal, a harder search moved values by up to 0.4 eV (about half their size), and a large molecule's typical ones by far more."], "members": [{"member": "amorphous SiOₓ with x = 1.5", "r²SCAN+rVV10": 1.76, "r²SCAN": 1.85, "rev-vdW-DF2": 1.8, "PBE0-D3(BJ)": 1.76}, {"member": "amorphous SiOₓ with x = 1.75", "r²SCAN+rVV10": 2.26, "r²SCAN": 2.35, "rev-vdW-DF2": 2.41, "PBE0-D3(BJ)": 2.3}, {"member": "hydrogenated amorphous silicon carbide (SiC:H) with 42% H", "r²SCAN+rVV10": 1.55, "r²SCAN": 1.65, "rev-vdW-DF2": 1.58, "PBE0-D3(BJ)": 1.56}, {"member": "hydrogenated amorphous silicon, with 10% H", "r²SCAN+rVV10": 0.87, "r²SCAN": 0.94, "rev-vdW-DF2": 0.94, "PBE0-D3(BJ)": 0.88}, {"member": "silicon-rich hydrogenated amorphous silicon nitride (SiN:H) with 13% H", "r²SCAN+rVV10": 1.35, "r²SCAN": 1.44, "rev-vdW-DF2": 1.46, "PBE0-D3(BJ)": 1.29}], "agreement": {"margin": 0.1, "all methods": {"on_each_member's_sign": {"agree": 5, "disagree": 0}, "on_each_pair's_order": {"agree": 10, "disagree": 0}}, "r²SCAN against r²SCAN+rVV10": {"on_each_member's_sign": {"agree": 5, "disagree": 0}, "on_each_pair's_order": {"agree": 10, "disagree": 0}, "mean_difference": 0.088, "mean_absolute_difference_as_percent_of_the_mean_size": 5.6, "mean_absolute_difference_in_changes_between_members_as_percent_of_their_mean_size": 1.9}, "rev-vdW-DF2 against r²SCAN+rVV10": {"on_each_member's_sign": {"agree": 5, "disagree": 0}, "on_each_pair's_order": {"agree": 10, "disagree": 0}, "mean_difference": 0.08, "mean_absolute_difference_as_percent_of_the_mean_size": 5.1, "mean_absolute_difference_in_changes_between_members_as_percent_of_their_mean_size": 9.7}, "PBE0-D3(BJ) against r²SCAN+rVV10": {"on_each_member's_sign": {"agree": 5, "disagree": 0}, "on_each_pair's_order": {"agree": 10, "disagree": 0}, "mean_difference": 0.0, "mean_absolute_difference_as_percent_of_the_mean_size": 1.5, "mean_absolute_difference_in_changes_between_members_as_percent_of_their_mean_size": 6.6}}}, {"quantity": "the barrier at the bond with the lowest top, in eV", "methods_and_checks": ["Plane-wave PAW DFT in VASP 6.6.1, at Γ, in periodic amorphous cells with no surface, which a learned potential quenched or annealed and DFT relaxed. The learned potential PET-MAD searched the bonds, and r²SCAN+rVV10 repeated a few. The other methods are single points at its structures. A molecule H–Y splits across a bond M–X, to give M–Y and X–H. It reacts, with no second one to help it, and energies have no zero-point term. A top is a path's highest saddle, and its barrier counts from the lowest minimum found before it, inside the film. A lowest value is among the few bonds that DFT repeated, and a typical one is a mean over about three near the potential's median. Energies over the free gas include the strain of making room in a cell of fixed volume, which a surface would spare, and which can outweigh the bonds' own energies in a dense film or for a large molecule. At a metal, Y usually ends among several cations, of which M is only one and needn't be the nearest, so a film's different bonds can give much the same products. In a silicate X may have no second Si, so that the reaction there cuts no bridge between two Si. These reactions missed our thin check against measurements: the lowest energies of reaction were about 1.1 eV (530%) too low, the measured ones lay between our lowest and typical ones, and one of three orders was wrong. In small molecules all four functionals put such tops about 0.2 eV (15%) under CCSD(T)'s, so their agreement doesn't bound the error. A typical value is also unsure by about 0.2 eV (11 to 27%), from the choice of bonds. In films with a metal, a harder search moved values by up to 0.4 eV (about half their size), and a large molecule's typical ones by far more."], "members": [{"member": "amorphous SiOₓ with x = 1.5", "r²SCAN+rVV10": 1.43, "r²SCAN": 1.43, "rev-vdW-DF2": 1.41, "PBE0-D3(BJ)": 1.49}, {"member": "amorphous SiOₓ with x = 1.75", "r²SCAN+rVV10": 2.36, "r²SCAN": 2.36, "rev-vdW-DF2": 2.51, "PBE0-D3(BJ)": 2.42}, {"member": "hydrogenated amorphous silicon carbide (SiC:H) with 42% H", "r²SCAN+rVV10": 1.43, "r²SCAN": 1.43, "rev-vdW-DF2": 1.44, "PBE0-D3(BJ)": 1.51}, {"member": "hydrogenated amorphous silicon, with 10% H", "r²SCAN+rVV10": 0.64, "r²SCAN": 0.63, "rev-vdW-DF2": 0.7, "PBE0-D3(BJ)": 0.79}, {"member": "silicon-rich hydrogenated amorphous silicon nitride (SiN:H) with 13% H", "r²SCAN+rVV10": 1.46, "r²SCAN": 1.45, "rev-vdW-DF2": 1.58, "PBE0-D3(BJ)": 1.46}], "agreement": {"margin": 0.1, "all methods": {"on_each_member's_sign": {"agree": 5, "disagree": 0}, "on_each_pair's_order": {"agree": 7, "disagree": 0, "too_close_to_tell": 3}}, "r²SCAN against r²SCAN+rVV10": {"on_each_member's_sign": {"agree": 5, "disagree": 0}, "on_each_pair's_order": {"agree": 7, "disagree": 0, "too_close_to_tell": 3}, "mean_difference": -0.004, "mean_absolute_difference_as_percent_of_the_mean_size": 0.3, "mean_absolute_difference_in_changes_between_members_as_percent_of_their_mean_size": 0.9}, "rev-vdW-DF2 against r²SCAN+rVV10": {"on_each_member's_sign": {"agree": 5, "disagree": 0}, "on_each_pair's_order": {"agree": 7, "disagree": 0, "too_close_to_tell": 3}, "mean_difference": 0.064, "mean_absolute_difference_as_percent_of_the_mean_size": 4.9, "mean_absolute_difference_in_changes_between_members_as_percent_of_their_mean_size": 13.0}, "PBE0-D3(BJ) against r²SCAN+rVV10": {"on_each_member's_sign": {"agree": 5, "disagree": 0}, "on_each_pair's_order": {"agree": 7, "disagree": 0, "too_close_to_tell": 3}, "mean_difference": 0.07, "mean_absolute_difference_as_percent_of_the_mean_size": 4.8, "mean_absolute_difference_in_changes_between_members_as_percent_of_their_mean_size": 9.2}}}, {"quantity": "the lowest energy of reaction, in eV", "methods_and_checks": ["Plane-wave PAW DFT in VASP 6.6.1, at Γ, in periodic amorphous cells with no surface, which a learned potential quenched or annealed and DFT relaxed. The learned potential PET-MAD searched the bonds, and r²SCAN+rVV10 repeated a few. The other methods are single points at its structures. A molecule H–Y splits across a bond M–X, to give M–Y and X–H. It reacts, with no second one to help it, and energies have no zero-point term. A top is a path's highest saddle, and its barrier counts from the lowest minimum found before it, inside the film. A lowest value is among the few bonds that DFT repeated, and a typical one is a mean over about three near the potential's median. Energies over the free gas include the strain of making room in a cell of fixed volume, which a surface would spare, and which can outweigh the bonds' own energies in a dense film or for a large molecule. At a metal, Y usually ends among several cations, of which M is only one and needn't be the nearest, so a film's different bonds can give much the same products. In a silicate X may have no second Si, so that the reaction there cuts no bridge between two Si. These reactions missed our thin check against measurements: the lowest energies of reaction were about 1.1 eV (530%) too low, the measured ones lay between our lowest and typical ones, and one of three orders was wrong. In small molecules all four functionals put such tops about 0.2 eV (15%) under CCSD(T)'s, so their agreement doesn't bound the error. A typical value is also unsure by about 0.2 eV (11 to 27%), from the choice of bonds. In films with a metal, a harder search moved values by up to 0.4 eV (about half their size), and a large molecule's typical ones by far more."], "members": [{"member": "amorphous SiOₓ with x = 1.5", "r²SCAN+rVV10": -0.79, "r²SCAN": -0.71, "rev-vdW-DF2": -0.68, "PBE0-D3(BJ)": -0.81}, {"member": "amorphous SiOₓ with x = 1.75", "r²SCAN+rVV10": -0.14, "r²SCAN": -0.08, "rev-vdW-DF2": 0.0, "PBE0-D3(BJ)": -0.16}, {"member": "hydrogenated amorphous silicon carbide (SiC:H) with 42% H", "r²SCAN+rVV10": -0.83, "r²SCAN": -0.74, "rev-vdW-DF2": -0.63, "PBE0-D3(BJ)": -0.82}, {"member": "hydrogenated amorphous silicon, with 10% H", "r²SCAN+rVV10": -1.3, "r²SCAN": -1.23, "rev-vdW-DF2": -1.13, "PBE0-D3(BJ)": -1.42}, {"member": "silicon-rich hydrogenated amorphous silicon nitride (SiN:H) with 13% H", "r²SCAN+rVV10": -1.85, "r²SCAN": -1.75, "rev-vdW-DF2": -1.68, "PBE0-D3(BJ)": -1.8}], "agreement": {"margin": 0.1, "all methods": {"on_each_member's_sign": {"agree": 4, "disagree": 0, "too_close_to_tell": 1}, "on_each_pair's_order": {"agree": 9, "disagree": 0, "too_close_to_tell": 1}}, "r²SCAN against r²SCAN+rVV10": {"on_each_member's_sign": {"agree": 4, "disagree": 0, "too_close_to_tell": 1}, "on_each_pair's_order": {"agree": 9, "disagree": 0, "too_close_to_tell": 1}, "mean_difference": 0.08, "mean_absolute_difference_as_percent_of_the_mean_size": 8.1, "mean_absolute_difference_in_changes_between_members_as_percent_of_their_mean_size": 2.5}, "rev-vdW-DF2 against r²SCAN+rVV10": {"on_each_member's_sign": {"agree": 4, "disagree": 0, "too_close_to_tell": 1}, "on_each_pair's_order": {"agree": 9, "disagree": 0, "too_close_to_tell": 1}, "mean_difference": 0.158, "mean_absolute_difference_as_percent_of_the_mean_size": 16.1, "mean_absolute_difference_in_changes_between_members_as_percent_of_their_mean_size": 5.3}, "PBE0-D3(BJ) against r²SCAN+rVV10": {"on_each_member's_sign": {"agree": 5, "disagree": 0}, "on_each_pair's_order": {"agree": 9, "disagree": 0, "too_close_to_tell": 1}, "mean_difference": -0.02, "mean_absolute_difference_as_percent_of_the_mean_size": 4.5, "mean_absolute_difference_in_changes_between_members_as_percent_of_their_mean_size": 9.4}}}, {"quantity": "a typical top over the free gas, in eV", "methods_and_checks": ["Plane-wave PAW DFT in VASP 6.6.1, at Γ, in periodic amorphous cells with no surface, which a learned potential quenched or annealed and DFT relaxed. The learned potential PET-MAD searched the bonds, and r²SCAN+rVV10 repeated a few. The other methods are single points at its structures. A molecule H–Y splits across a bond M–X, to give M–Y and X–H. It reacts, with no second one to help it, and energies have no zero-point term. A top is a path's highest saddle, and its barrier counts from the lowest minimum found before it, inside the film. A lowest value is among the few bonds that DFT repeated, and a typical one is a mean over about three near the potential's median. Energies over the free gas include the strain of making room in a cell of fixed volume, which a surface would spare, and which can outweigh the bonds' own energies in a dense film or for a large molecule. At a metal, Y usually ends among several cations, of which M is only one and needn't be the nearest, so a film's different bonds can give much the same products. In a silicate X may have no second Si, so that the reaction there cuts no bridge between two Si. These reactions missed our thin check against measurements: the lowest energies of reaction were about 1.1 eV (530%) too low, the measured ones lay between our lowest and typical ones, and one of three orders was wrong. In small molecules all four functionals put such tops about 0.2 eV (15%) under CCSD(T)'s, so their agreement doesn't bound the error. A typical value is also unsure by about 0.2 eV (11 to 27%), from the choice of bonds. In films with a metal, a harder search moved values by up to 0.4 eV (about half their size), and a large molecule's typical ones by far more."], "members": [{"member": "amorphous SiOₓ with x = 1.5", "note": "It's over 2 bonds.", "r²SCAN+rVV10": 2.23, "r²SCAN": 2.32, "rev-vdW-DF2": 2.26, "PBE0-D3(BJ)": 2.26}, {"member": "amorphous SiOₓ with x = 1.75", "note": "It's over 2 bonds. The potential found a path of this reaction's own at only 3 of 24 random bonds.", "r²SCAN+rVV10": 2.48, "r²SCAN": 2.57, "rev-vdW-DF2": 2.6, "PBE0-D3(BJ)": 2.52}, {"member": "hydrogenated amorphous silicon carbide (SiC:H) with 42% H", "note": "It's over 3 bonds. A doubt at one of them: The path's stretches weren't all joined by saddles' own descents, so it may have a further hump. ", "r²SCAN+rVV10": 2.99, "r²SCAN": 3.09, "rev-vdW-DF2": 2.95, "PBE0-D3(BJ)": 3.02}, {"member": "hydrogenated amorphous silicon, with 10% H", "note": "It's over 3 bonds.", "r²SCAN+rVV10": 2.04, "r²SCAN": 2.14, "rev-vdW-DF2": 1.91, "PBE0-D3(BJ)": 2.04}, {"member": "silicon-rich hydrogenated amorphous silicon nitride (SiN:H) with 13% H", "note": "It's over 3 bonds. A doubt at one of them: The path's stretches weren't all joined by saddles' own descents, so it may have a further hump. A doubt at one of them: The path's stretches weren't all joined by saddles' own descents, so it may have a further hump.", "r²SCAN+rVV10": 2.41, "r²SCAN": 2.52, "rev-vdW-DF2": 2.38, "PBE0-D3(BJ)": 2.39}], "agreement": {"margin": 0.1, "all methods": {"on_each_member's_sign": {"agree": 5, "disagree": 0}, "on_each_pair's_order": {"agree": 9, "disagree": 0, "too_close_to_tell": 1}}, "r²SCAN against r²SCAN+rVV10": {"on_each_member's_sign": {"agree": 5, "disagree": 0}, "on_each_pair's_order": {"agree": 9, "disagree": 0, "too_close_to_tell": 1}, "mean_difference": 0.098, "mean_absolute_difference_as_percent_of_the_mean_size": 4.0, "mean_absolute_difference_in_changes_between_members_as_percent_of_their_mean_size": 2.3}, "rev-vdW-DF2 against r²SCAN+rVV10": {"on_each_member's_sign": {"agree": 5, "disagree": 0}, "on_each_pair's_order": {"agree": 9, "disagree": 0, "too_close_to_tell": 1}, "mean_difference": -0.01, "mean_absolute_difference_as_percent_of_the_mean_size": 2.9, "mean_absolute_difference_in_changes_between_members_as_percent_of_their_mean_size": 26.5}, "PBE0-D3(BJ) against r²SCAN+rVV10": {"on_each_member's_sign": {"agree": 5, "disagree": 0}, "on_each_pair's_order": {"agree": 9, "disagree": 0, "too_close_to_tell": 1}, "mean_difference": 0.016, "mean_absolute_difference_as_percent_of_the_mean_size": 1.0, "mean_absolute_difference_in_changes_between_members_as_percent_of_their_mean_size": 7.0}}}, {"quantity": "a typical barrier, in eV", "methods_and_checks": ["Plane-wave PAW DFT in VASP 6.6.1, at Γ, in periodic amorphous cells with no surface, which a learned potential quenched or annealed and DFT relaxed. The learned potential PET-MAD searched the bonds, and r²SCAN+rVV10 repeated a few. The other methods are single points at its structures. A molecule H–Y splits across a bond M–X, to give M–Y and X–H. It reacts, with no second one to help it, and energies have no zero-point term. A top is a path's highest saddle, and its barrier counts from the lowest minimum found before it, inside the film. A lowest value is among the few bonds that DFT repeated, and a typical one is a mean over about three near the potential's median. Energies over the free gas include the strain of making room in a cell of fixed volume, which a surface would spare, and which can outweigh the bonds' own energies in a dense film or for a large molecule. At a metal, Y usually ends among several cations, of which M is only one and needn't be the nearest, so a film's different bonds can give much the same products. In a silicate X may have no second Si, so that the reaction there cuts no bridge between two Si. These reactions missed our thin check against measurements: the lowest energies of reaction were about 1.1 eV (530%) too low, the measured ones lay between our lowest and typical ones, and one of three orders was wrong. In small molecules all four functionals put such tops about 0.2 eV (15%) under CCSD(T)'s, so their agreement doesn't bound the error. A typical value is also unsure by about 0.2 eV (11 to 27%), from the choice of bonds. In films with a metal, a harder search moved values by up to 0.4 eV (about half their size), and a large molecule's typical ones by far more."], "members": [{"member": "amorphous SiOₓ with x = 1.5", "note": "It's over 2 bonds.", "r²SCAN+rVV10": 2.13, "r²SCAN": 2.13, "rev-vdW-DF2": 2.14, "PBE0-D3(BJ)": 2.21}, {"member": "amorphous SiOₓ with x = 1.75", "note": "It's over 2 bonds. The potential found a path of this reaction's own at only 3 of 24 random bonds.", "r²SCAN+rVV10": 2.58, "r²SCAN": 2.58, "rev-vdW-DF2": 2.7, "PBE0-D3(BJ)": 2.64}, {"member": "hydrogenated amorphous silicon carbide (SiC:H) with 42% H", "note": "It's over 3 bonds. At 1 of them it counts from a minimum at which the reaction has already begun. A doubt at one of them: The path's stretches weren't all joined by saddles' own descents, so it may have a further hump. ", "r²SCAN+rVV10": 2.43, "r²SCAN": 2.44, "rev-vdW-DF2": 2.37, "PBE0-D3(BJ)": 2.54}, {"member": "hydrogenated amorphous silicon, with 10% H", "note": "It's over 3 bonds.", "r²SCAN+rVV10": 1.86, "r²SCAN": 1.87, "rev-vdW-DF2": 1.74, "PBE0-D3(BJ)": 1.97}, {"member": "silicon-rich hydrogenated amorphous silicon nitride (SiN:H) with 13% H", "note": "It's over 3 bonds. A doubt at one of them: The path's stretches weren't all joined by saddles' own descents, so it may have a further hump. A doubt at one of them: The path's stretches weren't all joined by saddles' own descents, so it may have a further hump.", "r²SCAN+rVV10": 1.91, "r²SCAN": 1.91, "rev-vdW-DF2": 1.89, "PBE0-D3(BJ)": 1.99}], "agreement": {"margin": 0.1, "all methods": {"on_each_member's_sign": {"agree": 5, "disagree": 0}, "on_each_pair's_order": {"agree": 8, "disagree": 0, "too_close_to_tell": 2}}, "r²SCAN against r²SCAN+rVV10": {"on_each_member's_sign": {"agree": 5, "disagree": 0}, "on_each_pair's_order": {"agree": 9, "disagree": 0, "too_close_to_tell": 1}, "mean_difference": 0.004, "mean_absolute_difference_as_percent_of_the_mean_size": 0.2, "mean_absolute_difference_in_changes_between_members_as_percent_of_their_mean_size": 1.5}, "rev-vdW-DF2 against r²SCAN+rVV10": {"on_each_member's_sign": {"agree": 5, "disagree": 0}, "on_each_pair's_order": {"agree": 9, "disagree": 0, "too_close_to_tell": 1}, "mean_difference": -0.014, "mean_absolute_difference_as_percent_of_the_mean_size": 3.0, "mean_absolute_difference_in_changes_between_members_as_percent_of_their_mean_size": 28.1}, "PBE0-D3(BJ) against r²SCAN+rVV10": {"on_each_member's_sign": {"agree": 5, "disagree": 0}, "on_each_pair's_order": {"agree": 8, "disagree": 0, "too_close_to_tell": 2}, "mean_difference": 0.088, "mean_absolute_difference_as_percent_of_the_mean_size": 4.0, "mean_absolute_difference_in_changes_between_members_as_percent_of_their_mean_size": 6.6}}}, {"quantity": "a typical energy of reaction, in eV", "methods_and_checks": ["Plane-wave PAW DFT in VASP 6.6.1, at Γ, in periodic amorphous cells with no surface, which a learned potential quenched or annealed and DFT relaxed. The learned potential PET-MAD searched the bonds, and r²SCAN+rVV10 repeated a few. The other methods are single points at its structures. A molecule H–Y splits across a bond M–X, to give M–Y and X–H. It reacts, with no second one to help it, and energies have no zero-point term. A top is a path's highest saddle, and its barrier counts from the lowest minimum found before it, inside the film. A lowest value is among the few bonds that DFT repeated, and a typical one is a mean over about three near the potential's median. Energies over the free gas include the strain of making room in a cell of fixed volume, which a surface would spare, and which can outweigh the bonds' own energies in a dense film or for a large molecule. At a metal, Y usually ends among several cations, of which M is only one and needn't be the nearest, so a film's different bonds can give much the same products. In a silicate X may have no second Si, so that the reaction there cuts no bridge between two Si. These reactions missed our thin check against measurements: the lowest energies of reaction were about 1.1 eV (530%) too low, the measured ones lay between our lowest and typical ones, and one of three orders was wrong. In small molecules all four functionals put such tops about 0.2 eV (15%) under CCSD(T)'s, so their agreement doesn't bound the error. A typical value is also unsure by about 0.2 eV (11 to 27%), from the choice of bonds. In films with a metal, a harder search moved values by up to 0.4 eV (about half their size), and a large molecule's typical ones by far more."], "members": [{"member": "amorphous SiOₓ with x = 1.5", "note": "It's over 2 bonds.", "r²SCAN+rVV10": 0.55, "r²SCAN": 0.63, "rev-vdW-DF2": 0.64, "PBE0-D3(BJ)": 0.49}, {"member": "amorphous SiOₓ with x = 1.75", "note": "It's over 2 bonds. The potential found a path of this reaction's own at only 3 of 24 random bonds.", "r²SCAN+rVV10": 0.28, "r²SCAN": 0.37, "rev-vdW-DF2": 0.45, "PBE0-D3(BJ)": 0.26}, {"member": "hydrogenated amorphous silicon carbide (SiC:H) with 42% H", "note": "It's over 3 bonds.", "r²SCAN+rVV10": 0.68, "r²SCAN": 0.76, "rev-vdW-DF2": 0.78, "PBE0-D3(BJ)": 0.54}, {"member": "hydrogenated amorphous silicon, with 10% H", "note": "It's over 3 bonds.", "r²SCAN+rVV10": 0.88, "r²SCAN": 0.96, "rev-vdW-DF2": 0.88, "PBE0-D3(BJ)": 0.76}, {"member": "silicon-rich hydrogenated amorphous silicon nitride (SiN:H) with 13% H", "note": "It's over 3 bonds.", "r²SCAN+rVV10": 0.17, "r²SCAN": 0.25, "rev-vdW-DF2": 0.36, "PBE0-D3(BJ)": 0.02}], "agreement": {"margin": 0.1, "all methods": {"on_each_member's_sign": {"agree": 4, "disagree": 0, "too_close_to_tell": 1}, "on_each_pair's_order": {"agree": 7, "disagree": 0, "too_close_to_tell": 3}}, "r²SCAN against r²SCAN+rVV10": {"on_each_member's_sign": {"agree": 5, "disagree": 0}, "on_each_pair's_order": {"agree": 10, "disagree": 0}, "mean_difference": 0.082, "mean_absolute_difference_as_percent_of_the_mean_size": 16.0, "mean_absolute_difference_in_changes_between_members_as_percent_of_their_mean_size": 1.1}, "rev-vdW-DF2 against r²SCAN+rVV10": {"on_each_member's_sign": {"agree": 5, "disagree": 0}, "on_each_pair's_order": {"agree": 8, "disagree": 0, "too_close_to_tell": 2}, "mean_difference": 0.11, "mean_absolute_difference_as_percent_of_the_mean_size": 21.5, "mean_absolute_difference_in_changes_between_members_as_percent_of_their_mean_size": 25.3}, "PBE0-D3(BJ) against r²SCAN+rVV10": {"on_each_member's_sign": {"agree": 4, "disagree": 0, "too_close_to_tell": 1}, "on_each_pair's_order": {"agree": 9, "disagree": 0, "too_close_to_tell": 1}, "mean_difference": -0.098, "mean_absolute_difference_as_percent_of_the_mean_size": 19.1, "mean_absolute_difference_in_changes_between_members_as_percent_of_their_mean_size": 18.7}}}]}